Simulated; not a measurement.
{"formula": "Au7In2SnBi2", "space_group": "C2/m", "property": "optical response and colour of a metal", "method": {"name": "r²SCAN", "program": "dft", "known_error": "In our tests on 21 metals, its reflectance near 633 nm missed the measured one by 4 percentage points in the median, but by 19 to 28 in copper, TiN and AuAl₂, and in an earlier test by 38 in VN."}, "notes": ["The spectrum is that of independent particles, without local fields or spin–orbit coupling. The free electrons' damping isn't calculated, but taken as 0.1 eV. The transitions between bands are smeared by 0.1 eV, and their lifetimes, which would smooth peaks and dips, are left out.", "A reflectance is a flat surface's at normal incidence, and the colour is that of its mirror reflection in daylight. They and ε are means over polarisations. The film is free-standing and has that mean ε, and the sunlight is AM1.5G. The sphere is far smaller than the wavelength, and a value for a range is a mean over photon energy.", "r²SCAN puts the filled d bands of Au too high, so any transitions from them begin too low, in a true metal by some tenths of an eV.", "The lowest plasmon is taken as the first energy at which ε₁ rises through zero with an ε₂ under 2, or under 5 if that zero is sharp. The strongest peak of energy loss can lie far higher. Over 8 eV ε₁ often grazes zero, so the plasmon can be many eV wide, and another zero could have counted. Its energy hasn't been tested against measurement."], "structure": {"cell": {"a": 6.016, "b": 5.858, "c": 15.856, "beta": 94.78}, "sites": [["Au", "2a", 0, 0, 0], ["Au", "4i", 0.1182, 0, 0.424], ["Au", "8j", 0.2109, 0.2489, 0.8609], ["In", "4i", 0.0668, 0, 0.2549], ["Sn", "2b", 0, 0.5, 0], ["Bi", "4i", 0.3846, 0, 0.5875]], "relaxed_in": "r²SCAN", "starting_structure": "a calculated one from the Alexandria database"}, "values": {"unscreened_plasma_energy_of_free_electrons_eV": 5.78, "least_unscreened_plasma_energy_over_polarisations_eV": 3.31, "polarisation_of_plasmon_and_onset": "in the direction in which the crystal conducts best", "lowest_plasmon_eV": 9.49, "interband_onset_eV": null, "reflectance_percent": {"450 nm": 69, "550 nm": 75, "633 nm": 77, "650 nm": 78}, "permittivity_at_633_nm": {"ε1": -20, "ε2": 19}, "interband_ε2": {"0.5 eV": 108, "0.75 eV": 70, "1 eV": 42, "1.25 eV": 34, "1.5 eV": 31, "2 eV": 18, "3 eV": 8.3, "5 eV": 4.7}, "plasmonic_quality_−ε1/ε2_at_633_nm": 1.0, "colour_CIELAB": {"L*": 89, "a*": 0, "b*": 5, "C*": 5}, "sunlight_absorbed_by_an_opaque_piece_percent": 24, "daylight_through_a_10_nm_film_percent": 23, "width_of_hyperbolic_range_eV": 0.0, "absorption_of_a_small_sphere_in_water_um2_per_um3": {"400 to 700 nm": 15, "700 to 1350 nm": 2.5}, "mean_interband_ε2_from_800_to_2500_nm": 52}, "ground_state": {"method": "r²SCAN", "program": "dft", "energy_above_hull_meV_per_atom": 106, "magnetic_order": "none"}, "notes_on_the_results": {"notes": ["The free electrons' plasma energy is 5.78 eV (6.9 along b, 6.4 perpendicular to the bc plane and 3.3 along c). The plasmon is given for light polarised in the direction in which the crystal conducts best. With the transitions between bands, the lowest plasmon lies at 9.49 eV, where that polarisation's ε₁ rises through zero and ε₂, with the free electrons' part, is 1.8.", "For light polarised in the direction in which the crystal conducts best, the ε₂ of the transitions between bands is already over 1 at 0.3 eV, the lowest energy that is looked at, so no onset is given. A clear window, in which it stays under 1 just above the plasmon, is looked for only where the plasmon lies under 5 eV.", "At 633 nm, by axis, ε is −23 + 11i along b, −20 + 17i along a and −15 + 29i perpendicular to the ab plane. Depending on the polarisation, the reflectance runs from 70 to 85%, a contrast of 14 points by the unrounded values.", "The absorption of a small sphere of it in water has no strong, clear peak between 0.5 and 5 eV, but rises to 114 μm² per μm³ by 5 eV. The sphere's plasmon needs ε₁ near −3.5 and a small ε₂.", "From 1.08 eV to 1.35 eV, ε₁ is negative for one polarisation and positive for another, and that is the widest of several such stretches. But to count as hyperbolic it has to be larger in size than ε₂ in both, and no such range is 0.05 eV wide. Within that stretch it comes nearest at 1.24 eV, where ε is −54 + 31i along b and 3.6 + 46i perpendicular to the ab plane."]}, "run_times": {"this_property": ["r²SCAN single point with independent-particle optics (12 atoms, 256 k-points, 128-point k-mesh for the optics, 185 bands, k·p interpolation between the k-points): 1.7 min on 16 vCPUs (Intel Xeon)."]}}